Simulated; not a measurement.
{"formula": "Ba3CaSn2", "space_group": "Ibam", "property": "large polarons", "method": {"name": "r²SCAN, by Fröhlich's model and Feynman's solution of it, from the band masses, the Born charges and the vibrations at Γ", "program": "dft", "known_error": "In our tests on six simple semiconductors and halides, the electrons' coupling lay within 20% of the value that follows from measurements in five (listed by Devreese, arXiv:cond-mat/0004497) and was half of it in CuCl (whose measured phonon we took from memory), and holes, edges of d or f bands and compounds of Pb, Bi or Po weren't tested."}, "notes": ["Spin–orbit coupling is left out. Where an edge is made of the levels of Sn, other than s levels, it can change that carrier's mass severalfold, and the other values change with the mass.", "Masses are in electron masses, at the polar phonons' energy from each band edge, and α is the Fröhlich coupling. The model leaves out short-range forces, which can trap a carrier whatever its α."], "caution": "Some of these results are doubtful; see the notes after them.", "values": {"electron_frohlich_coupling": null, "electron_polaron_binding_meV": null, "electron_polaron_mass_m_e": null, "hole_frohlich_coupling": null, "hole_polaron_binding_meV": null, "hole_polaron_mass_m_e": null, "mean_longitudinal_polar_phonon_meV": null}, "structure": {"cell": {"a": 7.947, "b": 17.17, "c": 7.553}, "sites": [["Ba", "4a", 0, 0, 0.25], ["Ba", "8j", 0.2141, 0.3167, 0], ["Ca", "4b", 0.5, 0, 0.25], ["Sn", "8j", 0.2264, 0.6164, 0]], "relaxed_in": "r²SCAN", "starting_structure": "a calculated one from the Alexandria database"}, "ground_state": {"method": "r²SCAN", "program": "dft", "energy_above_hull_meV_per_atom": 58, "magnetic_order": "none"}, "notes_on_the_results": {"notes": ["A polar vibration is so soft that the coupling depends on small errors in the forces. The lowest polar one lies at 39 cm⁻¹, and its kinetic energy is 61% Ba and 34% Sn. Adding (2.5 meV)² to the square of each vibration's energy changes the coupling by more than our limit of 8%.", "ε∞ is 14.66 and ε₀ is 29.6, and 1/ε∞ − 1/ε₀, as a mean over directions, is 0.0339. The longitudinal polar modes that screen most lie between 6 and 20 meV. One mean stands for them only roughly. Of all this, only ε∞ counts as a value.", "Electrons, at Γ: the conductivity mass is 0.17, and α uses ⟨√m⟩² = 0.20. Summed over the polar modes, α is 0.52, and with a mean phonon of 11 meV the length √(ħ/2mω) is 41.5 Å. The polaron is bound by 5.8 meV, and its mass is 0.19. With the band's anisotropy, the coupling is taken to add to the polaron's mass as α = 0.65 would in a round band. By direction and band, the masses run from about 0.11 to 0.84 or more, so one mass stands for them only roughly. None of these numbers for the electrons counts as a value, since they rest on that soft vibration.", "Holes, at Γ: the conductivity mass is 0.30, and α uses ⟨√m⟩² = 0.37. Summed over the polar modes, α is 0.71, and with a mean phonon of 11 meV the length √(ħ/2mω) is 30.5 Å. The polaron is bound by 8.0 meV, and its mass is 0.36. With the band's anisotropy, the coupling is taken to add to the polaron's mass as α = 0.94 would in a round band. By direction and band, the masses run from about 0.15 to 0.98 or more, so one mass stands for them only roughly. None of these numbers for the holes counts as a value, since they rest on that soft vibration.", "With so narrow a calculated gap, ε∞ and a light band's mass can be far off, and the polarons' values with them.", "The remaining notes are on the crystal's structure and ground state.", "In r²SCAN, a gap as narrow as this crystal's is often half the real one, or less."]}, "run_times": {"this_property": ["r²SCAN DFPT Γ-point phonons, permittivity and Born charges with their ground state (12 atoms, 75 k-points, 600-point k-mesh for the density and further k-points of its own for the field's response): 4.0 min on 16 vCPUs (Intel Xeon).", "r²SCAN single point with band energies (12 atoms, 48 k-points, bands at 56 k-points): 26 s on 16 vCPUs (Intel Xeon).", "Together these used 71 vCPU-minutes."]}}